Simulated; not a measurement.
{"formula": "WNi2Rh2", "space_group": "C2/m", "property": "magnetic ground state among collinear orders", "method": {"name": "r²SCAN", "program": "dft", "known_error": "On metals of V to Ni other than oxides and halides in our tests, it told rightly whether a magnet has a net moment or is an antiferromagnet in 82 of 96, made strong magnets' net moments 14% too large on average, and gave moments to 13 of 22 that have no magnetic order. Its competing phases and elements may have used any of our builds. Put on one zero, their energies agreed within 0.13 meV per atom in nine of ten, but about one magnetic run in fifty ended in another state."}, "notes": ["The moments are spins alone, and a site's is that within a sphere whose radius is about 0.4 of its atom's shortest bond.", "The values with spin–orbit coupling rest on a further run, with no atom moved and the spins started along c. All the others leave it out.", "Moments that are too large can reverse the polarisation's sign, as they do in iron.", "In our tests r²SCAN made most magnetic metals' net moments too large, a few by over half. A weak moment can be several times too large, and even a large one may not be real."], "caution": "Some of these results are doubtful; see the notes after them.", "structure": {"cell": {"a": 8.327, "b": 3.677, "c": 5.848, "beta": 134.12}, "sites": [["W", "2a", 0, 0, 0], ["Ni", "4i", 0.2029, 0, 0.8118], ["Rh", "4i", 0.4046, 0, 0.6052]], "relaxed_in": "r²SCAN", "starting_structure": "a calculated one from the Alexandria database"}, "values": {"magnetic_order": "ferromagnetic", "kind_of_order_is_decided_in_this_method": true, "net_moment_μB_per_formula_unit": 1.15, "magnetisation_T": 0.21, "site_moments_μB": {"W": -0.03, "Ni": 0.43, "Rh": 0.2}, "spin_polarisation_at_fermi_level_percent": -45, "with_spin_orbit": {"sizes_of_spin_moments_μB": {"Ni": 0.43, "Rh": 0.2}, "net_spin_moment_μB_per_formula_unit": 1.18}, "without_it_on_the_same_k_points": {"sizes_of_spin_moments_μB": {"Ni": 0.44, "Rh": 0.21}, "net_spin_moment_μB_per_formula_unit": 1.2}, "list_of_orders": [{"order": "parallel spins", "energy_meV_per_magnetic_atom": 0}, {"order": "spins opposed in all of the Ni–Ni pairs at 3.76 Å (0.2 μB on Ni and no moment on Rh)", "energy_meV_per_magnetic_atom": 10.1}, {"order": "no moments", "energy_meV_per_magnetic_atom": 10.8}]}, "ground_state": {"method": "r²SCAN", "program": "dft", "energy_above_hull_meV_per_atom": 93}, "notes_on_the_results": {"notes": ["By their coarse meshes of k-points, the list's energies can be several meV off.", "The polarisation is averaged over about 0.1 eV, and is negative since it favours the minority spin.", "DFT often gives a metal weak moments that the real one lacks, so this one's may not be real.", "This is the lowest state found from 25 collinear starts. The list's distances and energies, per Ni, are from rougher runs with fewer k-points, on the structure relaxed from parallel spins. With the two compared states relaxed and with the full k-points, the best other state lies 9.9 meV per Ni higher."]}}